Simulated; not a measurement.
{"formula": "HgCdSe2", "space_group": "Pmn2_1", "property": "spin–orbit splittings at the band edges", "method": {"name": "r²SCAN with spin–orbit coupling", "program": "dft", "known_error": "In our tests on 11 semiconductors with no atom heavier than tellurium, r²SCAN's split-off energies were typically 5% under the measured ones (in Carrier and Wei, arXiv:cond-mat/0403409), while its gaps are usually too narrow, and its spin splittings have had only one test against measurement (Sakano et al., arXiv:1205.3005)."}, "notes": ["The bands, and so the gap, were made self-consistent with spin–orbit coupling, with no atom moved.", "The ground state's gap with the coupling is from another run, whose band edges were sought in another way.", "The remaining notes are on the crystal's structure and ground state.", "With spin–orbit coupling a gap in r²SCAN+rVV10 is usually too narrow, so it needn't be nearer the real one than the gap without."], "caution": "Some of these results are doubtful; see the notes after them.", "values": {"r²SCAN_gap_without_the_coupling_eV": 0.15, "r²SCAN_gap_with_the_coupling_eV": 0.07, "valence_top_at": "Γ", "conduction_bottom_at": "Γ", "valence_spin_splitting_meV": 0, "valence_spin_splitting_coefficient_α_eV_Å": 0.22, "conduction_spin_splitting_meV": 0, "conduction_spin_splitting_coefficient_α_eV_Å": 0.41}, "structure": {"cell": {"a": 4.333, "b": 8.648, "c": 6.125}, "sites": [["Hg", "2a", 0, 0.1281, 0], ["Cd", "2a", 0, 0.6259, -0.0004], ["Se", "2a", 0, 0.3781, 0.2531], ["Se", "2a", 0, 0.8751, 0.2482]], "relaxed_in": "r²SCAN+rVV10", "starting_structure": "a calculated one from the Alexandria database"}, "ground_state": {"method": "r²SCAN+rVV10", "program": "dft", "energy_above_hull_meV_per_atom": 16, "magnetic_order": "none"}, "notes_on_the_results": {"notes": ["In so narrow a gap the coupling may have inverted the bands, which this calculation doesn't check.", "r²SCAN's gap with the coupling, 0.07 eV, is well under HSE06's with spin–orbit coupling, 0.49, which can make the spin splittings many times too large.", "Without the coupling, the valence edge at Γ has three levels within 35 meV. With it, the second pair of levels there lies 19 meV lower than the first, and the third 289 meV lower. The closest fit to one threefold level has a split-off energy of 278 meV. That doesn't count as a value, since the coupling may have carried them past the other edge.", "Without the coupling, the conduction edge isn't a threefold level that lies clear of the other bands, so it gets no split-off energy.", "Spins at the valence edge: the band's two branches lie within 1 meV of each other. Near Γ they part by 2αk, with a linear coefficient α of 0.22 eV Å along [1 0 0], 0.16 along [0 1 0], and next to nothing at right angles to both. The spins keep mostly to one axis, along [0 1 0]. Their component along it makes up 99% of their squared length, with each direction of k weighted by its splitting squared. But the spin–orbit field that splits the branches keeps less to one axis than the spins do, since they follow it more fully along some axes than along others. The field's share, which is the largest α² over the sum of α² along α's three principal axes, is 67%, and counts as the overall share. Rashba's pattern makes up 59% of the spins' squared length, with the same weights.", "Spins at the conduction edge: the band's two branches lie within 1 meV of each other. Near Γ they part by 2αk, with a linear coefficient α of 0.41 eV Å along [0 1 0], 0.21 along [1 0 0], and next to nothing at right angles to both. The spins circle round the point at right angles to k, in Rashba's pattern. Their component along any one axis makes up at most 78% of their squared length, with each direction of k weighted by its splitting squared. Rashba's pattern makes up 91% of the spins' squared length, with the same weights.", "The remaining notes are on the crystal's structure and ground state.", "In r²SCAN+rVV10, a gap as narrow as this crystal's is often half the real one, or less."]}, "run_times": {"this_property": ["r²SCAN single point, 2 runs (8 atoms): 12 s (54 k-points) and 22 s (180 k-points) on 4 vCPUs (AMD EPYC).", "r²SCAN single point with band energies (8 atoms, 96 k-points, bands at 126 k-points): 14 s on 16 vCPUs (AMD EPYC).", "r²SCAN single point with band energies, 2 runs (8 atoms, 96 k-points, bands at 4 k-points): 14 s each on 4 vCPUs (AMD EPYC).", "r²SCAN+SOC single point with band energies (8 atoms, 80 k-points, with a search for the band edges over many further k-points): 50 s on 16 vCPUs (AMD EPYC).", "Together these used 21 vCPU-minutes."]}}